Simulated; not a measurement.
{"formula": "PbMgZnF6", "space_group": "P-31c", "property": "refractive index and optical absorption", "method": {"name": "r²SCAN by independent particles, moved to HSE06's gap, without excitons, local fields, phonons or spin–orbit coupling", "program": "dft", "known_error": "In our tests on 54 crystals with direct gaps over 1.2 eV, it missed the refractive index measured below the gap by 3% on average, while Abbe numbers were about a quarter too high, and absorption near the edge was often only half the measured."}, "notes": ["If p, d or f levels of Pb form a band edge, spin–orbit coupling mixes them, which can shrink the spread between polarisations.", "The onsets share the error of HSE06's gap. In our tests on ten halides of Tl or Pb, HSE06 without spin–orbit coupling missed the measured gap by 0.3 eV on average, either way.", "In our tests on five halides of Tl or Pb, HSE06's gap with the coupling was 0.4 to 1.0 eV narrower than the measured one.", "The remaining notes are on the crystal's structure and ground state.", "Without spin–orbit coupling, the gap in r²SCAN of a halide of Tl or Pb is typically about 10% too narrow.", "With spin–orbit coupling a gap in r²SCAN is usually too narrow, so it needn't be nearer the real one than the gap without."], "caution": "Some of these results are doubtful; see the notes after them.", "values": {"refractive_index_at_long_wavelengths": 1.57, "electronic_permittivity": 2.48, "refractive_index_at_589_nm": 1.59, "birefringence_at_long_wavelengths": 0.005, "birefringence_at_589_nm": 0.006, "abbe_number": 48, "onset_of_direct_absorption_at_1_per_μm_eV": 6.46, "onset_above_band_gap_eV": 0.31, "onset_of_direct_absorption_at_10_per_μm_eV": 6.62, "direct_absorption_at_589_nm_per_μm": 0, "efficiency_of_an_ideal_solar_cell_0.5_μm_thick_by_direct_absorption_percent": 0.0}, "structure": {"cell": {"a": 5.305, "c": 10.461}, "sites": [["Pb", "2b", 0, 0, 0], ["Mg", "2c", "1/3", "2/3", 0.25], ["Zn", "2d", "2/3", "1/3", 0.25], ["F", "12i", 0.0061, 0.3728, 0.1449]], "relaxed_in": "r²SCAN", "starting_structure": "a calculated one from the Alexandria database"}, "ground_state": {"method": "r²SCAN", "program": "dft", "energy_above_hull_meV_per_atom": 19, "magnetic_order": "none"}, "notes_on_the_results": {"notes": ["Every transition is moved up by 0.97 eV, which makes the least direct gap 6.45 eV, as in HSE06. The band gap in HSE06 is 6.16 eV, and without phonons nothing is absorbed between the two.", "The transition across r²SCAN's least direct gap, at Γ, is allowed: its Kane energy 2|p|²/m is 2.78 eV, as a mean over polarisations (0.00 across c and 8.3 along c).", "Some polarisation reaches 1 per μm at 6.45 eV, and at 6.58 eV all of them do, a spread of 0.13 eV. By axis, it is first reached at 6.58 eV across c and 6.45 eV along c.", "Up to 13 eV, the mean ε₂, smoothed by 0.1 eV, has 5 peaks, of which the lowest in energy and the most prominent are 2.0 at 7.2 eV, 3.0 at 8.0 eV, 2.9 at 8.8 eV and 1.8 at 10.1 eV.", "Spin–orbit coupling, which is left out, narrows the least direct gap by 0.51 eV, and may move the onsets by as much."]}, "run_times": {"this_property": ["HSE06 single point with band energies (18 atoms, 32 k-points, bands at 2 k-points): 23 s on 16 vCPUs (AMD EPYC).", "r²SCAN single point with independent-particle optics (18 atoms, 75 k-points, 133 bands, k·p interpolation between the k-points): 31 s on 4 vCPUs (AMD EPYC).", "r²SCAN single point with independent-particle optics (18 atoms, 75 k-points, 1 k-point for the optics, 35 empty bands): 12 s on 4 vCPUs (AMD EPYC).", "Together these used 9.0 vCPU-minutes."]}}